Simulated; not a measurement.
{"formula": "TlHgGaCl4", "space_group": "C2/m", "property": "Bader charges", "method": {"name": "r²SCAN+rVV10, with Bader's analysis of the density", "program": "our DFT code", "known_error": "In our tests on over 100 crystals, our DFT code's and VASP's mean charges of an element differed by 0.01 e in the median, and by about 0.3 e at most, in perchlorates, where our DFT code's match a calculation with all the electrons."}, "notes": ["A Bader charge is not an oxidation state: in a salt it's usually smaller, and in an alloy it also counts how the atoms share the space.", "Our own script averages the atoms' charges, and gives any maximum of the density on a bond between two like atoms of a non-metal or metalloid to those atoms.", "The values leave out spin–orbit coupling.", "The remaining notes are on the crystal's structure and ground state.", "Without spin–orbit coupling, the gap in r²SCAN+rVV10 of a halide of Tl or Pb is typically about 10% too narrow.", "With spin–orbit coupling a gap in r²SCAN+rVV10 is usually too narrow, so it needn't be nearer the real one than the gap without."], "structure": {"cell": {"a": 13.9, "b": 9.12, "c": 8.241, "beta": 115.05}, "sites": [["Tl", "4i", 0.2087, 0, 0.2911], ["Hg", "4i", 0.4425, 0, 0.6438], ["Ga", "4i", 0.178, 0, 0.7692], ["Cl", "4i", 0.0492, 0, 0.8535], ["Cl", "4i", 0.3269, 0, 0.0096], ["Cl", "8j", 0.1635, 0.1909, 0.5998]], "relaxed_in": "r²SCAN+rVV10", "starting_structure": "a calculated one from the Alexandria database"}, "values": {"mean_charges_e": {"Tl": 0.78, "Hg": 0.06, "Ga": 1.64, "Cl": -0.62}, "mean_basin_volumes_Å3": {"Tl": 31.7, "Hg": 41.1, "Ga": 10.9, "Cl": 33.6}}, "ground_state": {"method": "r²SCAN+rVV10", "program": "our DFT code", "energy_above_hull_meV_per_atom": 87, "magnetic_order": "none"}, "notes_on_the_results": {"notes": ["The basins leave out 8% of the cell, where the density is under 0.001 electrons per bohr³."]}, "run_times": {"this_property": ["Our DFT code, r²SCAN+rVV10 single point with Bader charges (14 atoms, 80 k-points): 21 s on 16 vCPUs (Intel Xeon)."]}}